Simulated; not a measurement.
{"formula": "La2MgAs2", "space_group": "P4/mbm", "property": "optical response and colour of a metal", "method": {"name": "r²SCAN+rVV10", "program": "dft", "known_error": "In our tests on 21 metals, its reflectance near 633 nm missed the measured one by 4 percentage points in the median, but by 19 to 28 in copper, TiN and AuAl₂, and in an earlier test by 38 in VN."}, "notes": ["The spectrum is that of independent particles, without local fields or spin–orbit coupling. The free electrons' damping isn't calculated, but taken as 0.1 eV. The transitions between bands are smeared by 0.1 eV, and their lifetimes, which would smooth peaks and dips, are left out.", "A reflectance is a flat surface's at normal incidence, and the colour is that of its mirror reflection in daylight. They and ε are means over polarisations. The film is free-standing and has that mean ε, and the sunlight is AM1.5G. The sphere is far smaller than the wavelength, and a value for a range is a mean over photon energy. The dip is the lowest clear local minimum from 390 to 750 nm, and its place is only rough.", "r²SCAN+rVV10 misplaces the f levels of La, so the transitions from or to them are unreliable.", "The lowest plasmon is taken as the first energy at which ε₁ rises through zero with an ε₂ under 2, or under 5 if that zero is sharp. The strongest peak of energy loss can lie far higher. Over 8 eV ε₁ often grazes zero, so the plasmon can be many eV wide, and another zero could have counted. Its energy hasn't been tested against measurement."], "values": {"unscreened_plasma_energy_of_free_electrons_eV": 1.61, "polarisation_of_plasmon_and_onset": "none, as they are those of the mean ε", "lowest_plasmon_eV": 13.28, "interband_onset_eV": null, "reflectance_percent": {"450 nm": 36, "550 nm": 42, "633 nm": 47, "650 nm": 47}, "permittivity_at_633_nm": {"ε1": 8.3, "ε2": 18}, "dip_in_reflectance": {"wavelength_nm": 460, "reflectance_percent": 36}, "interband_ε2": {"0.5 eV": 13, "0.75 eV": 6.3, "1 eV": 4.8, "1.25 eV": 7.2, "1.5 eV": 17, "2 eV": 18, "3 eV": 10, "5 eV": 9.5}, "colour_CIELAB": {"L*": 72, "a*": 2, "b*": 7, "C*": 7}, "sunlight_absorbed_by_an_opaque_piece_percent": 58, "daylight_through_a_10_nm_film_percent": 31, "width_of_hyperbolic_range_eV": 0.0, "absorption_of_a_small_sphere_in_water_um2_per_um3": {"400 to 700 nm": 12, "700 to 1350 nm": 2.8}, "mean_interband_ε2_from_800_to_2500_nm": 8.3}, "structure": {"cell": {"a": 7.916, "c": 4.12}, "sites": [["La", "4g", 0.1514, 0.6514, 0], ["Mg", "2b", 0, 0, 0.5], ["As", "4h", 0.341, 0.841, 0.5]], "relaxed_in": "r²SCAN+rVV10", "starting_structure": "a calculated one from the Alexandria database"}, "ground_state": {"method": "r²SCAN+rVV10", "program": "dft", "energy_above_hull_meV_per_atom": 126, "magnetic_order": "none"}, "notes_on_the_results": {"notes": ["The mean ε₁ first rises through zero at 0.53 eV, but with an ε₂ of 13 that is too damped to count as a plasmon. The lowest zero that is sharp, or has little loss, is the plasmon at 13.28 eV.", "Up to 8 eV, the mean ε₂ of the transitions between bands has local peaks of 18 at 1.8 eV and 17 at 3.4 eV. It is already over 1 at 0.3 eV, the lowest energy that is looked at, so no onset is given. A clear window, in which it stays under 1 just above the plasmon, is looked for only where the plasmon lies under 5 eV.", "Between 0.5 and 5 eV, a small sphere of it in water absorbs with its most prominent peak at 2.60 eV, where its cross-section for each volume is 15 μm² per μm³ and ε is 5.1 + 9.0i. By 5 eV that cross-section has risen further, to 54. The sphere's plasmon needs ε₁ near −3.5 and a small ε₂.", "From 4.41 eV to 4.76 eV, ε₁ is negative for one polarisation and positive for another, and that is the widest of several such stretches. But to count as hyperbolic it has to be larger in size than ε₂ in both, and no such range is 0.05 eV wide. Within that stretch it comes nearest at 4.56 eV, where ε is −2.1 + 12i across c and 1.0 + 10i along c."]}, "run_times": {"this_property": ["r²SCAN+rVV10 single point with independent-particle optics (10 atoms, 224 k-points, 112-point k-mesh for the optics, 184 bands, k·p interpolation between the k-points): 2.9 min on 4 vCPUs (Intel Xeon)."]}}